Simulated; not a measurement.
{"material": "amorphous SiO₂/largely crystalline HfO₂ with an oxide layer of 75% Ti and 25% C", "family": "dipole layers between amorphous silica and largely crystalline hafnia", "design": {"dopant": "Ti", "codopant": "C", "share": 25}, "added_cations_1e14_per_cm2": {"C": 1.81, "Ti": 5.44}, "method": "Learned potentials made this structure. NEP89 quenched the two films, and PET-MAD relaxed them, and then, with every mass set to 25 u, melted the middle of the stack at 5000 K, held it at 3200 K for 4.5 ps, cooled it to 1400 K in 9 ps and then to 100 K, and relaxed it. r²SCAN at 500 eV (PAW, Γ point, dipole correction) then relaxed it for up to 12 steps, towards 0.12 eV/Å. Atoms tagged 0 stayed where the potentials put them, and those tagged 2 moved as one body. The undoped stacks' and crystalline oxides' values were calculated beforehand in the DFT code, with the same PAW files. A threshold shift is the vacuum step of a blank, which is the same stack with a layer of HfO₂, less this stack's. In trials with C alone, no chain of bonds joined the silica to the hafnia in 12 of 16 cells. The shift of such a cell is that of two separate faces with the oxide between them, and not of a bonded gate stack. About half of the carbon was free CO₂.", "check_against_measurements": "This method missed its check: for six elements, differences between mean shifts were 0.32 V off, where 0.25 was allowed and predicting no change gives 0.44. That supports a large change's direction, and not its size. The other quantities are unchecked. No measured shift was compared for C. Measured with Ti alone, in other stacks: about +0.25 V for 1 nm of its oxide (Maeng et al., Applied Physics Letters 96, 082905, 2010).", "limits": "There is no silicon channel, gate metal or fixed charge, and the layer was put at the interface by hand. The potentials have no explicit long-range electrostatics. PET-MAD's energies favour large dipoles more than r²SCAN's do, so it probably exaggerates differences between layers. The slab's free faces can set its gap. The melt's height is fixed by an assumed volume for each oxide, which the added thickness mostly repeats.", "note": "This is one small glass. Its step scatters from glass to glass by 0.6 to 1.2 V, depending on the layer, so only the mean of many is a prediction. A state's shares are as the DFT code divides it among the atoms, and another division would give other shares.", "zero_of_the_shifts": "The blank only adds HfO₂ to HfO₂, which should shift nothing, yet its vacuum step lies 0.26 ± 0.05 V from that of the stack with no layer, for an unknown cause. So the zero of these shifts is unsure by about that much, and those from the blank were mostly more negative than the measured ones. This layer's mean shift is negative from the blank and positive from the stack with no layer, so the calculation doesn't show which way it moves a threshold.", "threshold_shift_of_all_cells_V": {"mean": -0.143, "standard_error": 0.059, "cells": 124, "mean_from_the_stack_with_no_layer": 0.131}, "r2SCAN": {"vacuum_step_hafnia_less_silica_eV": -1.686, "slab_gap_eV": 3.427, "highest_filled_state_shares": {"O": 0.94, "Si": 0.0, "Hf": 0.04, "Ti": 0.02, "C": 0.0}, "lowest_empty_state_shares": {"O": 0.19, "Si": 0.0, "Hf": 0.03, "Ti": 0.78, "C": 0.0}, "threshold_shift_V": 0.71, "largest_force_left_eV_per_angstrom": 1.602, "dopants": {"C": {"effective_coordination_number": 2.5, "oxygen_bond_angstrom": 1.232, "share_of_its_oxygens_on_Si": 0.0, "share_of_its_oxygens_on_Hf": 0.2}, "Ti": {"effective_coordination_number": 4.4, "oxygen_bond_angstrom": 1.875, "share_of_its_oxygens_on_Si": 0.23, "share_of_its_oxygens_on_Hf": 0.55}}, "Si_O_Si_bridges": 45, "oxygens_on_one_Si": 6, "O_O_bonds": 0}, "structure_from_the_learned_potentials": {"cell_angstrom": [10.5, 10.5, 29.0], "elements": "O O O O O O Si O Si Si Si O O O O O Si Si Si O O O O O O Si Si Si O O O Si O O O O Si O O O O Si O O O O Si Si O O Si Si O O Si O O O O O Si Si Si Si O O O Si O O O Si O O Hf O O Hf O Hf O O O Hf O Hf O O O O Hf O Hf Hf Hf Hf O O O O O O Hf O O O Hf O Hf O O O O Hf O O Hf Hf O O O Hf O O Hf O Hf O O O Hf Hf O O O Hf Hf O O O O Hf O O Ti O O O O O Ti O Ti O Ti O O O O C Ti C Ti O O O O O", "tags": "101110011011010001010010011000100001011110010000100011110011111001010101211122122221221112212111211211222111121122221212211221122111221221112221111111111111111111111111", "positions_angstrom": [[7.856, 2.388, 9.912], [5.072, 6.774, 6.308], [6.402, 5.612, 8.99], [7.538, 4.849, 11.099], [1.974, 8.397, 11.224], [7.881, 7.636, 5.971], [1.552, 8.604, 6.313], [6.111, 8.883, 10.781], [4.779, 5.761, 9.315], [4.148, 9.952, 6.146], [10.226, 10.033, 14.054], [3.889, 7.119, 9.802], [2.979, 3.093, 6.215], [3.716, 2.186, 11.997], [3.766, 5.393, 8.038], [9.77, 1.144, 8.403], [4.413, 2.364, 6.447], [5.433, 8.754, 12.263], [8.202, 1.289, 8.806], [4.708, 4.937, 10.709], [1.189, 4.68, 7.797], [5.832, 3.13, 6.139], [1.844, 0.438, 11.81], [2.469, 7.542, 7.178], [9.342, 5.638, 5.25], [2.443, 6.99, 10.613], [3.425, 0.652, 11.617], [9.357, 4.074, 5.696], [6.7, 7.83, 8.162], [0.802, 9.751, 7.177], [1.229, 6.407, 9.718], [0.252, 5.694, 8.658], [4.373, 0.968, 5.598], [9.897, 6.681, 7.658], [2.63, 5.498, 5.715], [8.101, 7.397, 10.102], [3.447, 0.871, 8.6], [9.606, 1.041, 14.047], [0.467, 9.92, 9.817], [6.281, 2.72, 11.986], [9.219, 9.142, 14.959], [7.42, 2.819, 6.419], [1.883, 1.278, 8.417], [3.853, 9.907, 15.378], [0.444, 3.66, 5.609], [4.423, 2.023, 8.035], [1.805, 4.212, 6.34], [0.62, 0.262, 8.416], [6.238, 9.339, 13.562], [3.784, 10.035, 7.738], [9.432, 7.019, 6.118], [6.34, 7.835, 6.585], [4.243, 9.959, 12.402], [9.387, 5.161, 9.442], [7.177, 8.665, 9.547], [9.724, 5.895, 13.564], [8.34, 2.939, 5.01], [7.462, 1.465, 7.352], [5.028, 7.152, 12.454], [3.839, 0.469, 10.081], [4.917, 2.88, 12.84], [7.889, 5.785, 9.823], [4.318, 5.681, 12.13], [3.541, 6.37, 6.763], [8.438, 3.956, 7.095], [7.759, 10.181, 9.24], [2.795, 9.296, 5.441], [7.634, 3.247, 11.303], [5.598, 9.187, 6.021], [10.362, 9.464, 12.508], [0.24, 7.899, 5.574], [0.974, 9.66, 11.335], [7.908, 3.054, 21.971], [3.933, 4.905, 20.338], [2.77, 6.585, 19.933], [8.964, 0.914, 17.03], [7.908, 10.055, 21.972], [4.069, 1.3, 22.468], [5.01, 1.868, 14.103], [1.404, 6.549, 23.564], [7.952, 1.302, 23.929], [10.436, 6.551, 22.17], [10.435, 3.051, 22.172], [7.687, 2.919, 19.796], [2.699, 4.8, 23.94], [1.404, 3.049, 23.564], [1.386, 8.018, 19.846], [0.583, 10.315, 19.258], [8.968, 1.204, 20.113], [7.951, 4.802, 23.927], [6.659, 3.049, 23.558], [3.827, 8.326, 20.418], [9.322, 4.8, 22.456], [2.548, 3.305, 19.861], [5.238, 4.989, 18.453], [7.663, 10.027, 19.844], [0.258, 1.3, 23.984], [1.359, 5.08, 20.063], [6.367, 10.233, 18.232], [5.512, 1.299, 23.99], [8.872, 3.001, 12.292], [9.053, 3.151, 18.107], [1.405, 10.049, 23.564], [0.258, 4.801, 23.986], [2.658, 6.553, 21.982], [6.666, 4.693, 19.914], [10.494, 4.534, 18.652], [9.149, 4.715, 20.278], [4.924, 1.196, 18.552], [10.434, 10.05, 22.173], [6.543, 2.698, 17.943], [3.43, 1.246, 20.167], [5.182, 10.05, 22.177], [6.658, 6.549, 23.557], [2.699, 1.303, 23.941], [5.511, 8.299, 23.989], [5.454, 8.275, 18.167], [9.322, 1.3, 22.456], [0.7, 2.595, 19.444], [2.657, 3.054, 21.981], [7.909, 6.554, 21.971], [7.91, 6.508, 19.761], [0.909, 3.206, 13.462], [2.699, 8.302, 23.938], [4.071, 8.3, 22.467], [9.122, 8.273, 20.334], [10.438, 8.356, 18.514], [5.512, 4.8, 23.989], [7.951, 8.301, 23.926], [8.146, 3.219, 15.174], [2.513, 9.845, 19.876], [7.835, 9.642, 16.3], [0.257, 8.299, 23.986], [5.183, 3.05, 22.177], [0.219, 3.624, 15.475], [6.659, 10.049, 23.558], [9.322, 8.3, 22.456], [1.948, 4.109, 17.824], [6.384, 1.331, 20.144], [6.59, 8.238, 19.892], [5.183, 6.549, 22.175], [4.069, 4.799, 22.468], [2.657, 10.056, 21.982], [4.049, 6.683, 18.346], [10.417, 1.309, 18.349], [3.806, 9.848, 18.323], [6.649, 6.457, 18.145], [2.436, 3.535, 15.045], [2.737, 6.036, 11.912], [6.279, 8.448, 16.39], [5.275, 0.124, 14.601], [1.234, 1.147, 17.127], [3.325, 3.339, 16.73], [1.201, 10.164, 14.734], [2.168, 10.22, 16.251], [4.165, 3.15, 18.692], [9.685, 6.42, 18.368], [6.742, 0.756, 15.726], [3.892, 1.594, 16.8], [0.1, 6.383, 14.148], [7.763, 2.245, 16.599], [1.222, 3.468, 14.679], [9.522, 2.814, 13.949], [8.667, 9.185, 18.096], [4.623, 4.465, 13.173], [1.342, 8.854, 17.13], [4.675, 4.476, 16.592], [0.975, 6.85, 14.746]]}, "structure_after_r2SCAN": {"cell_angstrom": [10.5, 10.5, 29.0], "elements": "O O O O O O Si O Si Si Si O O O O O Si Si Si O O O O O O Si Si Si O O O Si O O O O Si O O O O Si O O O O Si Si O O Si Si O O Si O O O O O Si Si Si Si O O O Si O O O Si O O Hf O O Hf O Hf O O O Hf O Hf O O O O Hf O Hf Hf Hf Hf O O O O O O Hf O O O Hf O Hf O O O O Hf O O Hf Hf O O O Hf O O Hf O Hf O O O Hf Hf O O O Hf Hf O O O O Hf O O Ti O O O O O Ti O Ti O Ti O O O O C Ti C Ti O O O O O", "tags": "101110011011010001010010011000100001011110010000100011110011111001010101211122122221221112212111211211222111121122221212211221122111221221112221111111111111111111111111", "positions_angstrom": [[7.846, 2.36, 9.931], [5.072, 6.774, 6.308], [6.431, 5.569, 9.052], [7.655, 4.742, 11.159], [1.996, 8.296, 11.221], [7.881, 7.636, 5.971], [1.552, 8.604, 6.313], [6.164, 8.768, 10.78], [4.796, 5.694, 9.331], [4.148, 9.952, 6.146], [10.272, 9.62, 13.778], [3.932, 7.042, 9.845], [2.979, 3.093, 6.215], [3.838, 1.948, 12.169], [3.766, 5.393, 8.038], [9.77, 1.144, 8.403], [4.413, 2.364, 6.447], [5.472, 8.589, 12.252], [8.202, 1.289, 8.806], [4.712, 4.796, 10.688], [1.189, 4.68, 7.797], [5.832, 3.13, 6.139], [1.886, 0.323, 11.762], [2.469, 7.542, 7.178], [9.342, 5.638, 5.25], [2.479, 6.894, 10.63], [3.488, 0.476, 11.625], [9.357, 4.074, 5.696], [6.7, 7.83, 8.162], [0.802, 9.751, 7.177], [1.251, 6.354, 9.728], [0.252, 5.694, 8.658], [4.373, 0.968, 5.598], [9.897, 6.681, 7.658], [2.63, 5.498, 5.715], [8.145, 7.335, 10.085], [3.447, 0.871, 8.6], [9.902, 0.7, 14.133], [0.538, 9.826, 9.717], [6.399, 2.625, 12.129], [9.343, 8.553, 14.532], [7.42, 2.819, 6.419], [1.883, 1.278, 8.417], [4.039, 9.371, 14.996], [0.444, 3.66, 5.609], [4.423, 2.023, 8.035], [1.805, 4.212, 6.34], [0.62, 0.262, 8.416], [6.321, 9.175, 13.518], [3.784, 10.035, 7.738], [9.432, 7.019, 6.118], [6.34, 7.835, 6.585], [4.238, 9.694, 12.266], [9.411, 5.116, 9.437], [7.222, 8.621, 9.547], [9.672, 4.951, 13.812], [8.34, 2.939, 5.01], [7.462, 1.465, 7.352], [5.1, 6.97, 12.444], [3.878, 0.495, 10.072], [5.018, 2.701, 12.968], [7.921, 5.719, 9.864], [4.354, 5.519, 12.131], [3.541, 6.37, 6.763], [8.438, 3.956, 7.095], [7.776, 10.16, 9.243], [2.795, 9.296, 5.441], [7.719, 3.138, 11.372], [5.598, 9.187, 6.021], [10.215, 9.407, 12.158], [0.24, 7.899, 5.574], [1.015, 9.568, 11.219], [8.853, 1.914, 21.743], [4.831, 3.752, 20.115], [3.61, 5.424, 19.709], [9.614, -0.129, 16.925], [8.853, 8.915, 21.744], [5.014, 0.16, 22.241], [5.218, 1.702, 14.267], [2.349, 5.409, 23.336], [8.897, 0.162, 23.701], [11.381, 5.411, 21.942], [11.38, 1.911, 21.944], [8.637, 1.867, 19.635], [3.644, 3.66, 23.712], [2.35, 1.909, 23.336], [2.333, 6.901, 19.37], [1.502, 9.209, 18.926], [9.91, 0.078, 19.897], [8.896, 3.661, 23.699], [7.604, 1.908, 23.33], [4.726, 7.176, 20.186], [10.267, 3.66, 22.228], [3.4, 2.196, 19.627], [6.16, 3.846, 18.342], [8.591, 8.879, 19.63], [1.203, 0.16, 23.756], [2.205, 3.949, 19.802], [7.232, 9.136, 18.092], [6.457, 0.159, 23.762], [9.004, 2.708, 12.287], [9.882, 2.065, 17.925], [2.35, 8.908, 23.336], [1.202, 3.661, 23.758], [3.603, 5.413, 21.754], [7.558, 3.598, 19.816], [11.435, 3.409, 18.204], [10.06, 3.581, 20.03], [5.832, 0.094, 18.461], [11.379, 8.909, 21.945], [7.385, 1.748, 17.874], [4.323, 0.135, 19.979], [6.128, 8.909, 21.949], [7.603, 5.408, 23.33], [3.644, 0.163, 23.713], [6.456, 7.158, 23.761], [6.242, 7.131, 18.13], [10.267, 0.16, 22.229], [1.576, 1.491, 19.088], [3.602, 1.914, 21.753], [8.854, 5.413, 21.743], [8.852, 5.358, 19.552], [1.123, 2.949, 13.876], [3.644, 7.162, 23.71], [5.016, 7.159, 22.239], [10.058, 7.17, 20.086], [11.234, 7.241, 18.192], [6.456, 3.659, 23.761], [8.896, 7.161, 23.698], [8.619, 2.718, 15.296], [3.399, 8.711, 19.649], [8.287, 8.724, 16.183], [1.202, 7.158, 23.758], [6.128, 1.909, 21.949], [0.853, 3.165, 16.06], [7.604, 8.908, 23.331], [10.267, 7.159, 22.228], [2.99, 3.076, 17.673], [7.31, 0.229, 19.965], [7.512, 7.132, 19.758], [6.128, 5.408, 21.947], [5.014, 3.659, 22.24], [3.602, 8.916, 21.754], [4.924, 5.518, 18.171], [11.164, 0.191, 18.133], [4.727, 8.766, 18.181], [7.523, 5.335, 18.008], [2.919, 2.682, 15.13], [2.775, 5.91, 11.911], [6.857, 7.401, 16.286], [5.542, -0.107, 14.781], [1.888, 0.146, 16.728], [4.316, 2.31, 16.464], [1.31, 9.369, 14.238], [2.367, 9.23, 15.671], [5.006, 2.007, 18.434], [10.559, 5.296, 18.124], [7.377, 0.004, 15.632], [5.067, 0.54, 16.579], [0.162, 5.487, 14.149], [8.514, 1.327, 16.476], [1.657, 2.934, 15.074], [9.742, 2.492, 13.903], [9.457, 8.06, 17.799], [4.636, 4.294, 13.186], [1.832, 7.759, 16.612], [5.575, 3.489, 16.414], [1.145, 5.999, 14.493]]}, "run_times": ["melt and quench of 2 cells with the learned potential PET-MAD, 64 runs (168 atoms): 2,254 to 6,858 s each on 4 vCPUs (AMD EPYC, Intel Xeon).", "r²SCAN relaxation, 124 runs (168 atoms): 97 to 1,110 s each on 16 vCPUs (AMD EPYC, Intel Xeon).", "HSE06 single point, 4 runs (168 atoms): 434 to 783 s each on 16 vCPUs (AMD EPYC, Intel Xeon)."]}